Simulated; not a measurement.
{"formula": "K2LiMnCl6", "space_group": "P-3m1", "property": "relaxed structure and formation energy", "method": {"name": "r²SCAN+U+rVV10 (U = 1.7 eV on Mn)", "program": "dft", "known_error": "On oxides and halides with a U in our tests, it missed measured formation enthalpies by 0.03 eV per atom and volumes by 2% on average. Its competing phases and elements may have used any of our builds. Put on one zero, their energies agreed within 0.13 meV per atom in nine of ten, but about one magnetic run in fifty ended in another state."}, "notes": ["A learned potential took the relaxation's first steps, and DFT finished it. No distortion of lower symmetry was looked for, except any that an order of spins or orbitals brings, so the crystal may be unstable against one.", "The hull is built from a list of measured and predicted phases of these elements, in the same method. Most of those were relaxed by a learned potential and then loosely by DFT, which in a few left the potential's cell as it was.", "The energies of the metals with a U, and of O₂, F₂ and Cl₂, each have a shift that is fitted to measured formation enthalpies.", "The states at the Fermi level are averaged over about 0.1 eV.", "The formation energy is relative to bcc K, bcc Li, Mn's fitted energy and Cl₂'s fitted energy.", "Our list of phases has no other structure of this formula, so none was compared.", "r²SCAN+U+rVV10 can choose the wrong magnetic order, or give one to a crystal that really has none."], "caution": "Some of these results are doubtful; see the notes after them.", "structure": {"cell": {"a": 6.769, "c": 5.953}, "sites": [["K", "2d", "1/3", "2/3", 0.2749], ["Li", "1a", 0, 0, 0], ["Mn", "1b", 0, 0, 0.5], ["Cl", "6i", 0.1654, 0.8346, 0.7369]], "relaxed_in": "r²SCAN+U+rVV10 (U = 1.7 eV on Mn)", "before_relaxation": {"source": "a calculated one, made by putting other elements into a structure from the Materials Project or the Crystallography Open Database and relaxing it with the learned potential PET-OMat", "space_group": "P-3m1", "cell": {"a": 6.975, "c": 6.133}, "sites": [["K", "2d", "1/3", "2/3", 0.3023], ["Li", "1a", 0, 0, 0], ["Mn", "1b", 0, 0, 0.5], ["Cl", "6i", 0.1595, 0.8405, 0.7303]]}}, "values": {"formation_energy_eV_per_atom": -1.828, "energy_above_hull_meV_per_atom": 27, "band_gap_eV": 0.0, "states_at_fermi_level_per_eV_per_atom": 0.24, "unenhanced_sommerfeld_coefficient_mJ_per_K2_per_mol_of_atoms": 0.56, "density_g_per_cm3": 2.48, "volume_Å3_per_atom": 23.62, "magnetic_order": "ferromagnetic", "kind_of_order_is_decided_in_this_method": false, "net_moment_μB_per_formula_unit": 4.0, "dimensions_of_bonding": 3, "is_polar": false, "nearest_neighbours_Å": {"Mn–Cl": 2.4, "Li–Cl": 2.49, "K–Cl": 3.38}, "neighbours": {"K": "12 Cl (3 at 3.38, 6 at 3.39 and 3 at 3.76 Å) [KCl₁₂ anticuboctahedron]", "Li": "6 Cl at 2.49 Å [LiCl₆ octahedron, angles 85 to 95°]", "Mn": "6 Cl at 2.40 Å [MnCl₆ octahedron]", "Cl": "1 Mn at 2.40 Å, 1 Li at 2.49 Å and 4 K (1 at 3.38, 2 at 3.39 and 1 at 3.76 Å)"}, "shortest_distances_of_other_pairs_Å": {"Li–Mn": 2.98}, "lowest_mixture_of_other_formulas": [{"formula": "K2MnCl6", "space_group": "Fm-3m", "share_of_atoms": 0.45, "formation_energy_eV_per_atom": -1.639, "structure_is_from": "the Materials Project"}, {"formula": "LiCl", "space_group": "Fm-3m", "share_of_atoms": 0.2, "formation_energy_eV_per_atom": -2.07, "structure_is_from": "the Materials Project"}, {"formula": "K4MnCl6", "space_group": "R-3c", "share_of_atoms": 0.183, "formation_energy_eV_per_atom": -2.097, "structure_is_by_analogy": true}, {"formula": "KMnCl3", "space_group": "Pnma", "share_of_atoms": 0.167, "formation_energy_eV_per_atom": -1.919, "structure_is_from": "the Materials Project"}], "energy_above_that_mixture_meV_per_atom": 27}, "notes_on_the_results": {"notes": ["Another state ties with parallel spins, which are shown by convention.", "Through its 6 Cl, Li shares faces with 2 Mn. Through its 6 Cl, Mn shares faces with 2 Li. That count leaves out K.", "The magnetic order is undecided, since the lowest states are too close to rank with confidence.", "The Mn ions lie on a symmetry axis and, by a rough count from the net moment, may have their d level partly filled. Uniform strains that split it led to no clearly lower state, but no run started from a Jahn–Teller distortion that alternates from ion to ion. So r²SCAN+U+rVV10 could have missed a gap that needs such a distortion, or an order of the orbitals or charges.", "Occupations of the d shells' natural orbitals, out of 1 for each spin, with U = 1.7 eV on Mn: Mn, majority 1.00 × 3, 0.84 × 2 and minority 0.18 × 2, 0.05 × 3.", "The electrons with a U may settle in several states, and this is the lowest that a search found in this cell.", "It has no gap, as the valence and conduction bands overlap, by at least 0.37 eV.", "The crystal comes out as a metal with its U, which suits insulators: a U favours moments, and an order of charges or orbitals that would open a gap can be missed."]}, "run_times": {"relaxation_and_ground_state": ["r²SCAN+U+rVV10 single point, 15 runs (10 atoms, spin-polarised): from 8 s (36 k-points, light settings) to 26 s (48 k-points) on 4 vCPUs (Intel Xeon), summing to 3.9 min.", "r²SCAN+U+rVV10 single point, 8 runs (spin-polarised): from 4 s (10 atoms, 288 k-points, light settings) to 65 s (40 atoms, 72 k-points, light settings) on 16 vCPUs, summing to 2.0 min.", "r²SCAN+U+rVV10 search for the lowest filling of the orbitals, 2 runs (10 atoms, 18 k-points, spin-polarised, light settings): 9 to 45 s each on 4 vCPUs (Intel Xeon).", "r²SCAN+U+rVV10 relaxation (10 atoms, 180 k-points, spin-polarised, 7 steps): 17 s on 16 vCPUs (Intel Xeon).", "r²SCAN+U+rVV10 single point (20 atoms, 72 k-points, spin-polarised, light settings): 24 s on 16 vCPUs (Intel Xeon).", "r²SCAN+U+rVV10 single point with band energies, 3 runs (10 atoms, 486 k-points, spin-polarised): from 10 s (bands at 17 k-points) to 34 s (bands at 142 k-points) on 16 vCPUs, summing to 59 s.", "Together these used 78 vCPU-minutes."]}}